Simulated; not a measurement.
{"formula": "MgIr4", "space_group": "I4/m", "property": "Mössbauer parameters", "of": {"nucleus": "193Ir"}, "method": {"name": "r²SCAN", "program": "dft", "known_error": "These runs use's own PAW data, which differ from the ground state's."}, "notes": ["Spin–orbit coupling is left out, which can move the gradients at and beside Ir. In our tests it moved some heavy elements' by next to nothing, and Bi's in Bi₂Se₃ by over half."], "values": {"sites": {"Ir": {"isomer_shift_mm_per_s": 0.23, "quadrupole_splitting_mm_per_s": 1.23, "Vzz_1e21_V_per_m2": 7.44, "asymmetry": 0.67, "Vzz_axis": "at right angles to c"}}}, "structure": {"cell": {"a": 6.107, "c": 3.864}, "sites": [["Mg", "2a", 0, 0, 0], ["Ir", "8h", 0.1924, 0.3986, 0]], "relaxed_in": "r²SCAN", "starting_structure": "a calculated one from the Alexandria database"}, "ground_state": {"method": "r²SCAN", "program": "dft", "energy_above_hull_meV_per_atom": 76, "magnetic_order": "none"}, "notes_on_the_results": {"notes": ["The parameters are for atoms at rest. Velocities are for the γ ray of 73 keV. The splitting has the sign of eQVzz, for the ground level's tabulated quadrupole moment Q of +751 mb (Stone, IAEA, INDC(NDS)-0833, 2021).", "By Löwdin's projections in the DFT code, Ir's d orbitals hold 8.01 electrons, and dxy + dx²−y² − (dxz + dyz)/2 − dz² is −0.02, with z along the axis of Vzz. These counts move charge from anions to cations, so they compare only between sites with like neighbours, and to about 0.03 electron. A positive imbalance makes Vzz more positive, but uneven p orbitals, which aren't counted, often outweigh it.", "The isomer shift is against Ir metal, from the density at the nucleus by a straight line that is fitted to the measured shifts of 7 sites. So few sites make the known error itself unsure, and five of them are complex ions, which we calculated in salts of our own choice."]}, "run_times": {"this_property": ["r²SCAN single point with electric field gradients (5 atoms, 5,625 k-points): 88 s on 4 vCPUs (Intel Xeon).", "r²SCAN single point with electric field gradients on a coarser k-mesh as a check (5 atoms, 2,592 k-points): 60 s on 4 vCPUs (Intel Xeon).", "r²SCAN single point (5 atoms, 1,215 k-points): 30 s on 4 vCPUs (Intel Xeon).", "Together these used 12 vCPU-minutes."]}}